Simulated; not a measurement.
{"formula": "Y3TiO5(OH)3", "space_group": "P2_1/m", "property": "refractive index and optical absorption", "method": {"name": "r²SCAN by independent particles, moved to HSE06's gap, without excitons, local fields, phonons or spin–orbit coupling", "program": "dft", "known_error": "In our tests on 54 crystals with direct gaps over 1.2 eV, it missed the refractive index measured below the gap by 3% on average, while Abbe numbers were about a quarter too high, and absorption near the edge was often only half the measured."}, "notes": ["The onsets share the error of HSE06's gap. In our tests on 35 oxides of early transition metals to which it gave over 4 eV, HSE06's gap was always wider than the measured one, mostly an edge of absorption, by 1.0 eV on average.", "Coordinates of k are in the reciprocal axes of the conventional cell.", "The remaining notes are on the crystal's structure and ground state.", "In a wide-gap oxide of Ti, V, Nb, Ta, Mo or W, the gap in r²SCAN is typically 0 to 15% below the measured edge of absorption, by our tests."], "values": {"refractive_index_at_long_wavelengths": 1.88, "electronic_permittivity": 3.55, "refractive_index_at_589_nm": 1.91, "refractive_index_at_589_nm_by_polarisation": {"along b": 1.9, "at 33° from a": 1.91, "at 18° from c": 1.92}, "birefringence_at_long_wavelengths": 0.016, "birefringence_at_589_nm": 0.016, "abbe_number": 46, "onset_of_direct_absorption_at_1_per_μm_eV": 5.82, "onset_above_band_gap_eV": 0.03, "onset_of_direct_absorption_at_10_per_μm_eV": 6.1, "direct_absorption_at_589_nm_per_μm": 0, "efficiency_of_an_ideal_solar_cell_0.5_μm_thick_by_direct_absorption_percent": 0.0}, "structure": {"cell": {"a": 5.553, "b": 10.35, "c": 5.901, "beta": 105.2}, "sites": [["Y", "2e", 0.2245, 0.25, 0.1985], ["Y", "4f", 0.3168, 0.0398, 0.6966], ["Ti", "2e", 0.8106, 0.25, 0.5341], ["O", "2e", 0.4326, 0.25, 0.8945], ["O", "2e", 0.9306, 0.25, 0.8444], ["O", "4f", 0.0029, 0.6241, 0.5952], ["O", "4f", 0.2721, 0.0184, 0.0633], ["O", "4f", 0.4607, 0.6294, 0.5411], ["H", "2e", 0.6122, 0.25, 0.9133], ["H", "4f", 0.1582, 0.5477, 0.0869]], "relaxed_in": "r²SCAN", "starting_structure": "a guess, made by putting other elements into another crystal's structure, and relaxing or resizing it with learned potentials"}, "ground_state": {"method": "r²SCAN", "program": "dft", "energy_above_hull_meV_per_atom": 0, "magnetic_order": "none"}, "notes_on_the_results": {"notes": ["Every transition is moved up by 1.35 eV, which makes the least direct gap 5.82 eV, as in HSE06. The band gap in HSE06 is 5.79 eV, and without phonons nothing is absorbed between the two.", "The transition across r²SCAN's least direct gap, at the zone-boundary point k = (0, 0, 0.5), is weak: its Kane energy 2|p|²/m is 0.48 eV, as a mean over polarisations. The first transition at that point whose mean Kane energy is 1 eV or more lies 1.29 eV higher.", "Some polarisation reaches 1 per μm at 5.82 eV, and at 6.34 eV all of them do, a spread of 0.53 eV. The first polarisation lies along b and the last nearly perpendicular to the ab plane, 90° apart.", "Up to 13 eV, the mean ε₂, smoothed by 0.1 eV, has peaks of 1.1 at 6.2 eV, 3.2 at 7.5 eV and 5.8 at 9.4 eV."]}, "run_times": {"this_property": ["HSE06 single point with band energies (30 atoms, 18 k-points, bands at 7 k-points): 12 s on 16 vCPUs (AMD EPYC).", "r²SCAN single point with independent-particle optics (30 atoms, 48 k-points, 213 bands, k·p interpolation between the k-points): 2.9 min on 4 vCPUs (Intel Xeon).", "r²SCAN single point with independent-particle optics (30 atoms, 48 k-points, 1 k-point for the optics, 88 empty bands): 62 s on 4 vCPUs (Intel Xeon).", "Together these used 19 vCPU-minutes."]}}